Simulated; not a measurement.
{"formula": "CaGaNbO5", "space_group": "C2/c", "property": "lattice thermal conductivity", "of": {"temperature_K": 300}, "method": {"name": "harmonic phonons by finite displacements in r²SCAN", "program": "Our DFT code for the forces and phonopy 4.13 for the interpolation, with our own scripts for the force constants and sums", "known_error": "In our tests of r²SCAN, 11 of 136 crystals with a measured structure had an imaginary mode, and in 7 crystals whose lowest mode was at 20i to 73i cm⁻¹, VASP's lay within 9 cm⁻¹ of it."}, "notes": ["The remaining notes are on the crystal's structure and ground state.", "In a wide-gap oxide of Ti, V, Nb, Ta, Mo or W, the gap in r²SCAN is typically 0 to 15% below the measured edge of absorption, by our tests."], "caution": "Some of these results are doubtful; see the notes after them.", "values": {"conductivity_W_per_m_K": null}, "structure": {"cell": {"a": 6.75, "b": 9.074, "c": 7.417, "beta": 114.17}, "sites": [["Ca", "4e", 0, 0.3299, 0.25], ["Ga", "4e", 0, 0.6841, 0.25], ["Nb", "4a", 0, 0, 0], ["O", "4e", 0, 0.0715, 0.25], ["O", "8f", 0.1066, 0.2025, 0.6058], ["O", "8f", 0.1934, 0.4464, 0.9195]], "relaxed_in": "r²SCAN", "starting_structure": "a calculated one from the Alexandria database"}, "ground_state": {"method": "r²SCAN", "program": "our DFT code", "energy_above_hull_meV_per_atom": 29, "magnetic_order": "none"}, "notes_on_the_results": {"notes": ["No conductivity was calculated, since the Boltzmann equation needs every phonon to be real.", "There are imaginary modes at 3 of the 6 wavevectors that were calculated. The lowest calculated mode is 78i cm⁻¹ at Γ. It has 63% of its kinetic energy on Nb, 22% on O and 14% on Ga, and moves the atoms mostly along c. Nb moves furthest. So the crystal would distort at 0 K, unless zero-point motion prevents it. Heat can make such a structure stable, which harmonic phonons can't show."]}, "run_times": {"this_property": ["Our DFT code, r²SCAN single point, 31 runs (16 atoms, 4×4×4 k-mesh): 16 to 21 s each on 4 vCPUs (AMD EPYC), summing to 10 min.", "Our DFT code, r²SCAN single point, 91 runs (32 atoms, 32 k-points): 8 to 16 s each on 16 vCPUs (AMD EPYC), summing to 20 min.", "Our DFT code, r²SCAN DFPT permittivity and Born charges with their ground state (16 atoms, 45 k-points, further k-points of its own for the field's response): 26 s on 16 vCPUs (AMD EPYC).", "phonopy, phonon spectrum and thermal properties from given force constants (16 atoms): 4 s on 4 vCPUs (AMD EPYC).", "phonopy, phonon density of states from given force constants (16 atoms): 2 s on 4 vCPUs (AMD EPYC).", "Together these used 6.2 vCPU-hours."]}}